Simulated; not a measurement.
{"formula": "PtV5Te12", "space_group": "Cm", "property": "orbital make-up of the electronic states", "method": {"name": "r²SCAN+rVV10, with Löwdin's projections of the states", "program": "our DFT code", "known_error": "In our tests on 61 crystals, our DFT code and VASP agreed within 0.05 eV on a centre and 1 point on a share nine times in ten, but another choice of orbitals often changes a share by 10 to 60% of itself, and typically moves a centre by 0.1 eV, or by 0.3 for an early metal's d and 0.7 for a metal's p."}, "notes": ["Our DFT code projects the states on free atoms' orbitals, made orthogonal by Löwdin's method, and our own script averages over energy, so counts and shares are approximate.", "A shell's centre is the mean energy of the middle 80% of its filled states, over all its element's atoms, and its marks are the means around their 10% and 90% points. Its count includes its share of the bonds, so a formally empty shell has one too.", "Energies are from the Fermi level, and states are counted down to −12 eV, or −17 for V 3d, Te 5s and Te 5p. A shell may have gaps between its marks, so its centre is a mean and needn't be a level. Weight in a distant band can pull a mark far out, and the centre too.", "Densities of states are of both spins, and are converged to about 5%, except beside narrow peaks and in dips. Those at the Fermi level are averaged over about 0.1 eV, so beside a steep edge they take in its tail.", "The rest of the states lies in shells that aren't named, such as most elements' outer s, or in no orbital, as between the atoms. Most metals' empty p shells aren't projected on, so their neighbours' counts and shares take in part of that weight.", "These states are calculated without spin–orbit coupling, which would split Pt 5d and Te 5p.", "The remaining notes are on the crystal's structure and ground state.", "r²SCAN+rVV10 can give a metal moments that are too large, or that the real one lacks, and can choose the wrong order."], "caution": "The crystal's structure or ground state is in some doubt; see the notes after the results.", "structure": {"cell": {"a": 6.502, "b": 11.151, "c": 13.225, "beta": 99.38}, "sites": [["Pt", "2a", 0, 0, 0], ["V", "2a", 0.4471, 0, 0.5011], ["V", "4b", 0.443, 0.1422, 0.9984], ["V", "4b", 0.4989, 0.3321, 0.4964], ["Te", "2a", 0.1015, 0, 0.3647], ["Te", "2a", 0.2454, 0, 0.8547], ["Te", "2a", 0.7018, 0, 0.1239], ["Te", "2a", 0.8408, 0, 0.6133], ["Te", "4b", 0.1123, 0.339, 0.3751], ["Te", "4b", 0.1672, 0.1801, 0.1228], ["Te", "4b", 0.2642, 0.3332, 0.8864], ["Te", "4b", 0.3612, 0.1715, 0.6291]], "relaxed_in": "r²SCAN+rVV10", "starting_structure": "a calculated one from the Alexandria database"}, "values": {"filled_shells": {"Pt 5d": {"electrons_per_atom": 8.9, "centre_eV": -4.05, "lower_mark_eV": -5.5, "upper_mark_eV": -1.9}, "V 3d": {"electrons_per_atom": 3.9, "centre_eV": -1.6, "lower_mark_eV": -4.2, "upper_mark_eV": -0.3}, "Te 5s": {"electrons_per_atom": 1.9, "centre_eV": -11.12, "lower_mark_eV": -12.1, "upper_mark_eV": -7.7}, "Te 5p": {"electrons_per_atom": 4.3, "centre_eV": -2.72, "lower_mark_eV": -4.9, "upper_mark_eV": -0.8}}, "states_at_the_fermi_level_per_eV_per_atom": 0.45, "mean_states_per_eV_per_atom_in_ranges_from_the_fermi_level": {"−1.5 to 0 eV": 0.85, "−0.3 to 0 eV": 0.73, "0 to 0.3 eV": 0.39, "0 to 1.5 eV": 0.54}, "shares_at_the_fermi_level_percent": {"V 3d": 49, "Te 5p": 46, "Pt 5d": 1, "Te 5s": 1, "the rest": 3}, "states_at_the_fermi_level_per_eV_per_atom_of_its_element": {"Pt 5d": 0.12, "V 3d": 0.8, "Te 5s": 0.007, "Te 5p": 0.31}}, "ground_state": {"method": "r²SCAN+rVV10", "program": "our DFT code", "energy_above_hull_meV_per_atom": 107, "magnetic_order": "ferromagnetic", "kind_of_order_is_decided_in_this_method": false}, "notes_on_the_results": {"notes": ["Within 1.5 eV of the Fermi level the density of states, per eV and atom and averaged over about 0.1 eV, is highest (1.20) at the lower end of that range. Within 1.5 eV of the Fermi level it is lowest (0.31) at +0.75 eV.", "The remaining notes are on the crystal's structure and ground state.", "The crystal's relaxation began in space group C2/m with 18 atoms in the primitive cell, and didn't keep that symmetry.", "The magnetic order is undecided, since the lowest states are too close to rank with confidence."]}, "run_times": {"this_property": ["Our DFT code, r²SCAN+rVV10 single point with density of states (36 atoms, 147 k-points, 432-point k-mesh for the density of states, spin-polarised): 69 min on 16 vCPUs (Intel Xeon)."]}}